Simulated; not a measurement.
{"formula": "Mn2VGa", "space_group": "P4/mmm", "property": "orbital make-up of the electronic states", "method": {"name": "r²SCAN, with Löwdin's projections of the states", "program": "our DFT code", "known_error": "In our tests on 61 crystals, our DFT code and VASP agreed within 0.05 eV on a centre and 1 point on a share nine times in ten, but another choice of orbitals often changes a share by 10 to 60% of itself, and typically moves a centre by 0.1 eV, or by 0.3 for an early metal's d and 0.7 for a metal's p."}, "notes": ["Our DFT code projects the states on free atoms' orbitals, made orthogonal by Löwdin's method, and our own script averages over energy, so counts and shares are approximate.", "A shell's centre is the mean energy of the middle 80% of its filled states, over all its element's atoms, and its marks are the means around their 10% and 90% points. Its count includes its share of the bonds, so a formally empty shell has one too.", "Energies are from the Fermi level, and states are counted down to −12 eV, or −17 for V 3d, Ga 4s and Ga 4p. A shell may have gaps between its marks, so its centre is a mean and needn't be a level. Weight in a distant band can pull a mark far out, and the centre too.", "Densities of states are of both spins, and are converged to about 5%, except beside narrow peaks and in dips. Those at the Fermi level are averaged over about 0.1 eV, so beside a steep edge they take in its tail.", "The rest of the states lies in shells that aren't named, such as most elements' outer s, or in no orbital, as between the atoms. Most metals' empty p shells aren't projected on, so their neighbours' counts and shares take in part of that weight.", "The remaining notes are on the crystal's structure and ground state.", "r²SCAN can give a metal moments that are too large, or that the real one lacks, and can choose the wrong order.", "r²SCAN's large moments on Mn made several metals' volumes over 5% too large in our tests."], "structure": {"cell": {"a": 4.232, "c": 3.094}, "sites": [["Mn", "2e", 0, 0.5, 0.5], ["V", "1a", 0, 0, 0], ["Ga", "1c", 0.5, 0.5, 0]], "relaxed_in": "r²SCAN", "starting_structure": "a calculated one from the Open Quantum Materials Database"}, "values": {"filled_shells": {"Mn 3d": {"electrons_per_atom": 5.7, "centre_eV": -2.88, "lower_mark_eV": -4.3, "upper_mark_eV": -1.2}, "V 3d": {"electrons_per_atom": 3.9, "centre_eV": -2.2, "lower_mark_eV": -4.0, "upper_mark_eV": -1.0}, "Ga 4s": {"electrons_per_atom": 1.2, "centre_eV": -7.56, "lower_mark_eV": -9.5, "upper_mark_eV": -3.5}, "Ga 4p": {"electrons_per_atom": 2.8, "centre_eV": -3.57, "lower_mark_eV": -6.6, "upper_mark_eV": -1.0}}, "states_at_the_fermi_level_per_eV_per_atom": 0.3, "mean_states_per_eV_per_atom_in_ranges_from_the_fermi_level": {"−1.5 to 0 eV": 0.54, "−0.3 to 0 eV": 0.29, "0 to 0.3 eV": 0.33, "0 to 1.5 eV": 0.86}, "shares_at_the_fermi_level_percent": {"Mn 3d": 31, "V 3d": 28, "Ga 4p": 12, "Ga 4s": 3, "the rest": 25}, "states_at_the_fermi_level_per_eV_per_atom_of_its_element": {"Mn 3d": 0.19, "V 3d": 0.34, "Ga 4s": 0.04, "Ga 4p": 0.15}}, "ground_state": {"method": "r²SCAN", "program": "our DFT code", "energy_above_hull_meV_per_atom": 21, "magnetic_order": "ferrimagnetic"}, "notes_on_the_results": {"notes": ["Within 1.5 eV of the Fermi level the density of states, per eV and atom and averaged over about 0.1 eV, is highest (1.64) at the upper end of that range. Within 1.5 eV of the Fermi level it is lowest (0.28) at −0.15 eV.", "The remaining notes are on the crystal's structure and ground state.", "The crystal lies 21 meV per atom above another structure of this formula, one from the Materials Project in space group Fm-3m."]}, "run_times": {"this_property": ["Our DFT code, r²SCAN single point with density of states (4 atoms, 891 k-points, 5,376-point k-mesh for the density of states, spin-polarised): 53 s on 4 vCPUs (AMD EPYC)."]}}